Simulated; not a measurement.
{"formula": "Ba2InBiP", "space_group": "P2_1/m", "property": "orbital make-up of the electronic states", "method": {"name": "r²SCAN+rVV10, with Löwdin's projections of the states", "program": "our DFT code", "known_error": "In our tests on 61 crystals, our DFT code and VASP agreed within 0.05 eV on a centre and 1 point on a share nine times in ten, but another choice of orbitals often changes a share by 10 to 60% of itself, and typically moves a centre by 0.1 eV, or by 0.3 for an early metal's d and 0.7 for a metal's p."}, "notes": ["Our DFT code projects the states on free atoms' orbitals, made orthogonal by Löwdin's method, and our own script averages over energy, so counts and shares are approximate.", "A shell's centre is the mean energy of the middle 80% of its filled states, over all its element's atoms, and its marks are the means around their 10% and 90% points. Its count includes its share of the bonds, so a formally empty shell has one too.", "Energies are from the Fermi level, and states are counted down to −17 eV. A shell may have gaps between its marks, so its centre is a mean and needn't be a level. Weight in a distant band can pull a mark far out, and the centre too.", "Densities of states are of both spins, and are converged to about 5%, except beside narrow peaks and in dips. Those at the Fermi level are averaged over about 0.1 eV, so beside a steep edge they take in its tail.", "The rest of the states lies in shells that aren't named, such as most elements' outer s, or in no orbital, as between the atoms. Most metals' empty p shells aren't projected on, so their neighbours' counts and shares take in part of that weight.", "The empty d shell of Ba is projected on for the shares, and not for the counts.", "The d shell of Ba is wide enough to take in part of the neighbours' states, so its weight at the Fermi level can be too high.", "These states are calculated without spin–orbit coupling, which would split Ba 5p, Bi 6p and In 5p."], "values": {"filled_shells": {"Ba 5p": {"electrons_per_atom": 6.0, "centre_eV": -13.96, "lower_mark_eV": -14.2, "upper_mark_eV": -13.4}, "In 5s": {"electrons_per_atom": 1.3, "centre_eV": -6.02, "lower_mark_eV": -10.5, "upper_mark_eV": -3.3}, "In 5p": {"electrons_per_atom": 2.3, "centre_eV": null, "lower_mark_eV": null, "upper_mark_eV": -0.3}, "Bi 6s": {"electrons_per_atom": 1.7, "centre_eV": -10.99, "lower_mark_eV": -11.4, "upper_mark_eV": -8.4}, "Bi 6p": {"electrons_per_atom": 4.0, "centre_eV": -2.26, "lower_mark_eV": -4.7, "upper_mark_eV": -1.3}, "P 3p": {"electrons_per_atom": 4.6, "centre_eV": -2.13, "lower_mark_eV": -4.5, "upper_mark_eV": -1.4}}, "states_at_the_fermi_level_per_eV_per_atom": 0.51, "mean_states_per_eV_per_atom_in_ranges_from_the_fermi_level": {"−1.5 to 0 eV": 0.31, "−0.3 to 0 eV": 0.45, "0 to 0.3 eV": 0.45, "0 to 1.5 eV": 0.44}, "shares_at_the_fermi_level_percent": {"Ba 5d": 37, "In 5p": 22, "Bi 6p": 16, "P 3p": 10, "In 5s": 6, "Bi 6s": 2, "the rest": 7}, "states_at_the_fermi_level_per_eV_per_atom_of_its_element": {"Ba 5d": 0.48, "In 5s": 0.16, "In 5p": 0.57, "Bi 6s": 0.038, "Bi 6p": 0.4, "P 3p": 0.25}}, "structure": {"cell": {"a": 7.971, "b": 4.703, "c": 10.47, "beta": 107.73}, "sites": [["Ba", "2e", 0.2094, 0.25, 0.389], ["Ba", "2e", 0.2253, 0.25, 0.9779], ["In", "2e", 0.5086, 0.25, 0.7754], ["Bi", "2e", 0.7119, 0.25, 0.3186], ["P", "2e", 0.833, 0.25, 0.8192]], "relaxed_in": "r²SCAN+rVV10", "starting_structure": "a calculated one from the Alexandria database"}, "ground_state": {"method": "r²SCAN+rVV10", "program": "our DFT code", "energy_above_hull_meV_per_atom": 83, "magnetic_order": "none"}, "notes_on_the_results": {"notes": ["Part of In 5p lies far down, among the s bands, which pull its lower mark down to −11.2 eV, and can pull its centre too, which comes out at −3.37 eV, so neither is given as a value.", "Within 1.5 eV of the Fermi level the density of states, per eV and atom and averaged over about 0.1 eV, is highest (1.51) at the lower end of that range. Unaveraged, it is under 0.002, as in a gap or a very light band, from about −0.82 to −0.57 eV."]}, "run_times": {"this_property": ["Our DFT code, r²SCAN+rVV10 single point with density of states, 2 runs (10 atoms, 160 k-points, 882-point k-mesh for the density of states): 72 to 73 s each on 16 vCPUs (AMD EPYC).", "Of these, the runs added for the analysis of the shells (methods run: r²SCAN+rVV10) used 19 vCPU-minutes.", "Of these, the runs added for the analysis of the Fermi level (methods run: r²SCAN+rVV10) used 19 vCPU-minutes.", "A calculation may also rest on runs that weren't added for it."]}}